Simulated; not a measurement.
{"formula": "V3O3(PO4)", "space_group": "R3m", "property": "piezoelectric response", "method": {"name": "r²SCAN+U (U = 1 eV on V), from the Berry phases and stresses of strained cells, the Born charges and the vibrations at Γ, at 0 K", "program": "dft", "known_error": "In our tests of r²SCAN on three crystals like wurtzite, d₃₃ was 2 to 20% from the measured one, and a soft crystal's coefficients, or those whose electrons' and atoms' parts largely cancel, can be much further off; none of those tests was on a magnet."}, "notes": ["The remaining notes are on the crystal's structure and ground state.", "In our tests on oxides, the gap in r²SCAN with a U missed measured ones by 0.5 eV on average, and was about as often too wide as too narrow.", "r²SCAN+U can choose the wrong magnetic order, or give one to a crystal that really has none."], "structure": {"cell": {"a": 8.012, "c": 6.942}, "sites": [["V", "9b", 0.1278, 0.8722, 0], ["P", "3a", 0, 0, 0.5945], ["O", "3a", 0, 0, 0.8233], ["O", "9b", 0.2098, 0.7902, 0.7733], ["O", "9b", 0.2278, 0.7722, 0.2019]], "relaxed_in": "r²SCAN+U (U = 1 eV on V)", "starting_structure": "a calculated one from the Open Quantum Materials Database"}, "values": {"largest_longitudinal_e_C_per_m2": null, "largest_longitudinal_d_pC_per_N": null, "largest_shear_d_pC_per_N": null, "size_of_hydrostatic_d_pC_per_N": null, "largest_longitudinal_g_mV_m_per_N": null, "largest_thickness_coupling_k2_percent": null, "largest_shear_thickness_coupling_k2_percent": null, "largest_clamped_film_e31f_C_per_m2": null, "largest_harvesting_figure_GPa": null, "e_C_per_m2": null, "d_pC_per_N": null}, "ground_state": {"method": "r²SCAN+U", "program": "dft", "energy_above_hull_meV_per_atom": 20, "magnetic_order": "ferromagnetic"}, "notes_on_the_results": {"notes": ["No reliable coefficients were found. A vibration at Γ is imaginary, at 60i cm⁻¹, so in r²SCAN+U the crystal would distort, unless zero-point motion or heat holds it. The response to a strain is given only at a minimum. That vibration's kinetic energy is 78% O and 22% V. Moving the atoms along the vibration at 60i cm⁻¹ would lower the space group to R3."]}, "run_times": {"this_property": ["r²SCAN+U finite-difference Γ-point phonons with their ground state (11 atoms, 176 k-points, spin-polarised): 2.4 min on 16 vCPUs (AMD EPYC).", "r²SCAN+U single point with Berry-phase polarisation (11 atoms, 7×7×7 k-mesh, spin-polarised): 22 s on 4 vCPUs (AMD EPYC).", "r²SCAN+U single point with Berry-phase polarisation, 16 runs (11 atoms, 7×7×7 k-mesh, spin-polarised): 11 to 33 s each on 16 vCPUs (AMD EPYC), summing to 5.1 min.", "HSE06 single point (11 atoms, 80 k-points, spin-polarised): 90 s on 16 vCPUs (AMD EPYC).", "HSE06 DFPT permittivity and Born charges with their ground state (11 atoms, 80 k-points, further k-points of its own for the field's response, spin-polarised): 2.1 min on 32 vCPUs (AMD EPYC).", "Together these used 3.6 vCPU-hours."]}}